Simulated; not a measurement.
{"formula": "Sc2Nb3Si4", "space_group": "Pnma", "property": "orbital make-up of the electronic states", "method": {"name": "r²SCAN, with Löwdin's projections of the states", "program": "our DFT code", "known_error": "In our tests on 61 crystals, our DFT code and VASP agreed within 0.05 eV on a centre and 1 point on a share nine times in ten, but another choice of orbitals often changes a share by 10 to 60% of itself, and typically moves a centre by 0.1 eV, or by 0.3 for an early metal's d and 0.7 for a metal's p."}, "notes": ["Our DFT code projects the states on free atoms' orbitals, made orthogonal by Löwdin's method, and our own script averages over energy, so counts and shares are approximate.", "A shell's centre is the mean energy of the middle 80% of its filled states, over all its element's atoms, and its marks are the means around their 10% and 90% points. Its count includes its share of the bonds, so a formally empty shell has one too.", "Energies are from the Fermi level, and states are counted down to −17 eV. A shell may have gaps between its marks, so its centre is a mean and needn't be a level. Weight in a distant band can pull a mark far out, and the centre too.", "Densities of states are of both spins, and are converged to about 5%, except beside narrow peaks and in dips. Those at the Fermi level are averaged over about 0.1 eV, so beside a steep edge they take in its tail.", "The rest of the states lies in shells that aren't named, such as most elements' outer s, or in no orbital, as between the atoms. Most metals' empty p shells aren't projected on, so their neighbours' counts and shares take in part of that weight.", "The d shell of Sc is wide enough to take in part of the neighbours' states, so its weight in the filled states and at the Fermi level can be too high."], "values": {"filled_shells": {"Sc 3d": {"electrons_per_atom": 1.9, "centre_eV": -1.85, "lower_mark_eV": -5.7, "upper_mark_eV": -0.4}, "Nb 4d": {"electrons_per_atom": 4.5, "centre_eV": -2.24, "lower_mark_eV": -5.8, "upper_mark_eV": -0.5}, "Si 3p": {"electrons_per_atom": 2.9, "centre_eV": -3.12, "lower_mark_eV": -5.9, "upper_mark_eV": -1.3}}, "states_at_the_fermi_level_per_eV_per_atom": 0.33, "mean_states_per_eV_per_atom_in_ranges_from_the_fermi_level": {"−1.5 to 0 eV": 0.67, "−0.3 to 0 eV": 0.47, "0 to 0.3 eV": 0.24, "0 to 1.5 eV": 0.39}, "shares_at_the_fermi_level_percent": {"Nb 4d": 59, "Sc 3d": 22, "Si 3p": 12, "the rest": 7}, "states_at_the_fermi_level_per_eV_per_atom_of_its_element": {"Sc 3d": 0.32, "Nb 4d": 0.58, "Si 3p": 0.091}}, "structure": {"cell": {"a": 6.697, "b": 13.108, "c": 6.894}, "sites": [["Sc", "8d", 0.0028, 0.0963, 0.1744], ["Nb", "4c", 0.3383, 0.25, 0.9943], ["Nb", "8d", 0.1635, 0.1253, 0.6761], ["Si", "4c", 0.2061, 0.25, 0.3646], ["Si", "4c", 0.4603, 0.25, 0.6131], ["Si", "8d", 0.1671, 0.5392, 0.4677]], "relaxed_in": "r²SCAN", "starting_structure": "a calculated one from the Materials Project"}, "ground_state": {"method": "r²SCAN", "program": "our DFT code", "energy_above_hull_meV_per_atom": 0, "magnetic_order": "none"}, "notes_on_the_results": {"notes": ["Within 1.5 eV of the Fermi level the density of states, per eV and atom and averaged over about 0.1 eV, is highest (0.92) at −1.30 eV. It stays above half of that from −1.48 to −0.12 eV. Within 1.5 eV of the Fermi level it is lowest (0.21) at +0.30 eV."]}, "run_times": {"this_property": ["Our DFT code, r²SCAN single point with density of states (36 atoms, 90 k-points, 500-point k-mesh for the density of states): 2.0 min on 16 vCPUs (AMD EPYC)."]}}